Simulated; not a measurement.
{"material": "amorphous SiO₂/largely crystalline HfO₂ with an oxide layer of 75% La and 25% Rb", "family": "dipole layers between amorphous silica and largely crystalline hafnia", "design": {"dopant": "Rb", "codopant": "La", "share": 75}, "added_cations_1e14_per_cm2": {"La": 5.44, "Rb": 1.81}, "method": "Learned potentials made this structure. NEP89 quenched the two films, and PET-MAD relaxed them, and then, with every mass set to 25 u, melted the middle of the stack at 5000 K, held it at 3200 K for 4.5 ps, cooled it to 1400 K in 9 ps and then to 100 K, and relaxed it. r²SCAN at 500 eV (PAW, Γ point, dipole correction) then relaxed it for up to 12 steps, towards 0.12 eV/Å. Atoms tagged 0 stayed where the potentials put them, and those tagged 2 moved as one body. The undoped stacks' and crystalline oxides' values were calculated beforehand in the DFT code, with the same PAW files. A threshold shift is the vacuum step of a blank, which is the same stack with a layer of HfO₂, less this stack's.", "check_against_measurements": "This method missed its check: for six elements, differences between mean shifts were 0.32 V off, where 0.25 was allowed and predicting no change gives 0.44. That supports a large change's direction, and not its size. The other quantities are unchecked. No measured shift was compared for Rb.", "limits": "There is no silicon channel, gate metal or fixed charge, and the layer was put at the interface by hand. The potentials have no explicit long-range electrostatics. PET-MAD's energies favour large dipoles more than r²SCAN's do, so it probably exaggerates differences between layers. The slab's free faces can set its gap. The melt's height is fixed by an assumed volume for each oxide, which the added thickness mostly repeats.", "note": "This is one small glass. Its step scatters from glass to glass by 0.6 to 1.2 V, depending on the layer, so only the mean of many is a prediction. A state's shares are as the DFT code divides it among the atoms, and another division would give other shares.", "zero_of_the_shifts": "The blank only adds HfO₂ to HfO₂, which should shift nothing, yet its vacuum step lies 0.26 ± 0.05 V from that of the stack with no layer, for an unknown cause. So the zero of these shifts is unsure by about that much, and those from the blank were mostly more negative than the measured ones.", "threshold_shift_of_all_cells_V": {"mean": -1.153, "standard_error": 0.085, "cells": 126, "mean_from_the_stack_with_no_layer": -0.885}, "r2SCAN": {"vacuum_step_hafnia_less_silica_eV": 2.107, "slab_gap_eV": 1.747, "highest_filled_state_shares": {"Si": 0.0, "O": 0.96, "Hf": 0.04, "La": 0.0, "Rb": 0.0}, "lowest_empty_state_shares": {"Si": 0.4, "O": 0.57, "Hf": 0.01, "La": 0.0, "Rb": 0.01}, "threshold_shift_V": -3.801, "largest_force_left_eV_per_angstrom": 0.372, "dopants": {"La": {"effective_coordination_number": 5.36, "oxygen_bond_angstrom": 2.401, "share_of_its_oxygens_on_Si": 0.22, "share_of_its_oxygens_on_Hf": 0.81}, "Rb": {"effective_coordination_number": 8.1, "oxygen_bond_angstrom": 2.91, "share_of_its_oxygens_on_Si": 1.0, "share_of_its_oxygens_on_Hf": 0.06}}, "Si_O_Si_bridges": 41, "oxygens_on_one_Si": 13, "O_O_bonds": 0}, "structure_from_the_learned_potentials": {"cell_angstrom": [10.5, 10.5, 29.0], "elements": "Si O O O O O Si O O O O O Si Si O Si O O O Si O O O Si O Si Si Si O O Si Si O Si Si Si O O O Si Si O Si O O Si O O O O O Si O Si O O O O Si O Si O Si O O O O O O O O O O O O O O O Hf Hf O O O O O Hf Hf Hf Hf O O O O O O O Hf O Hf Hf O Hf O Hf Hf O O O O O Hf O O O O O O Hf O O O Hf O O Hf Hf O Hf O O Hf O Hf Hf O Hf O O O O O O Hf Hf O O La La O Rb La La La O Rb O O O O O O La", "tags": "110111110011111110000100100001110110001000001000001010101010001011100111111222121221212111212211212222212221112112122112121111122212212211122211111111111111111111", "positions_angstrom": [[9.871, 1.622, 11.639], [2.462, 6.698, 13.777], [5.498, 1.942, 7.614], [5.968, 8.79, 12.118], [8.415, 2.19, 12.013], [2.48, 6.171, 10.623], [1.94, 6.221, 9.169], [6.107, 5.096, 16.561], [8.62, 5.064, 6.515], [3.021, 6.167, 7.821], [3.291, 2.757, 11.832], [6.535, 6.475, 11.111], [6.728, 8.117, 10.879], [6.88, 2.603, 12.53], [4.621, 5.571, 12.705], [9.342, 9.032, 12.131], [6.867, 4.253, 12.45], [2.45, 4.68, 5.612], [6.457, 4.384, 7.844], [3.416, 8.642, 6.076], [3.221, 0.674, 7.254], [8.467, 5.723, 9.0], [1.993, 8.897, 6.872], [6.089, 3.212, 6.792], [3.879, 4.72, 15.06], [8.752, 9.887, 7.137], [2.376, 6.126, 6.306], [6.188, 8.374, 7.627], [5.011, 3.895, 5.789], [3.85, 1.581, 9.686], [3.355, 5.337, 13.682], [4.274, 1.575, 11.293], [9.232, 0.253, 5.837], [9.816, 5.357, 9.754], [4.493, 5.183, 16.515], [0.744, 7.982, 7.398], [3.233, 3.182, 7.607], [9.786, 8.64, 7.309], [1.054, 7.615, 8.935], [7.53, 5.58, 7.631], [8.826, 3.444, 6.416], [0.48, 1.343, 7.455], [0.002, 1.269, 5.895], [3.533, 9.895, 5.045], [0.653, 5.122, 8.911], [3.462, 3.5, 6.008], [7.404, 2.807, 5.944], [4.726, 8.61, 7.009], [8.807, 0.345, 8.456], [3.287, 2.171, 5.101], [0.147, 8.034, 12.159], [3.953, 1.818, 8.156], [9.966, 0.006, 11.705], [2.821, 0.724, 5.648], [0.642, 2.303, 12.394], [9.991, 2.781, 5.488], [5.814, 2.089, 11.332], [9.069, 2.975, 7.958], [6.286, 5.765, 12.6], [6.768, 6.92, 7.209], [9.789, 1.638, 8.515], [0.836, 6.633, 6.468], [2.117, 2.73, 12.973], [7.237, 9.408, 6.963], [3.734, 0.189, 11.779], [10.231, 1.936, 10.027], [2.05, 4.403, 13.17], [3.229, 7.18, 5.395], [1.272, 0.677, 5.134], [9.908, 5.316, 11.298], [6.378, 2.008, 13.892], [6.214, 8.415, 9.282], [10.152, 6.114, 14.419], [6.836, 2.364, 16.789], [5.465, 2.36, 19.276], [10.201, 5.358, 23.906], [2.144, 5.364, 23.945], [7.712, 3.616, 22.137], [2.24, 10.409, 19.112], [0.996, 0.108, 23.525], [7.11, 10.368, 15.785], [10.238, 3.608, 21.948], [2.145, 8.857, 23.945], [8.914, 2.0, 20.403], [4.945, 5.37, 23.886], [9.222, 0.166, 19.558], [3.576, 8.863, 22.41], [3.041, 3.273, 19.241], [6.389, 3.786, 18.238], [7.214, 0.182, 19.29], [4.947, 1.869, 23.888], [3.626, 9.341, 20.108], [10.238, 7.11, 21.949], [4.987, 7.115, 21.928], [10.282, 6.919, 17.346], [3.317, 1.546, 20.287], [8.829, 5.366, 22.433], [8.404, 4.134, 18.09], [8.828, 1.866, 22.432], [0.996, 7.11, 23.527], [7.714, 7.118, 22.137], [6.237, 0.118, 23.52], [4.946, 8.867, 23.884], [0.593, 6.212, 12.834], [0.997, 3.609, 23.527], [2.458, 0.11, 22.127], [4.986, 3.613, 21.932], [9.816, 1.672, 18.171], [8.336, 8.499, 10.918], [3.463, 5.003, 20.255], [6.238, 3.617, 23.52], [8.071, 7.339, 18.269], [6.153, 5.443, 19.436], [7.386, 5.368, 23.949], [0.463, 9.578, 19.448], [2.46, 3.613, 22.13], [10.201, 8.866, 23.904], [9.737, 3.616, 19.524], [9.784, 1.495, 15.254], [2.147, 1.859, 23.944], [4.901, 9.583, 14.563], [6.238, 7.117, 23.517], [1.124, 3.758, 19.137], [1.744, 9.345, 14.703], [7.23, 6.963, 19.993], [6.735, 8.8, 14.295], [2.461, 1.606, 17.924], [3.577, 1.862, 22.413], [7.388, 1.869, 23.955], [7.71, 0.119, 22.138], [5.298, 0.394, 19.698], [7.385, 8.869, 23.95], [3.576, 5.365, 22.412], [8.505, 1.233, 16.623], [2.457, 7.113, 22.125], [8.828, 8.868, 22.431], [8.766, 8.658, 20.34], [8.873, 9.896, 17.594], [1.651, 7.153, 19.101], [4.985, 0.116, 21.931], [10.205, 1.86, 23.901], [10.236, 0.106, 21.946], [10.267, 7.419, 19.318], [6.97, 9.13, 17.647], [9.128, 5.634, 20.204], [2.598, 1.962, 14.268], [8.38, 6.055, 16.252], [3.886, 7.014, 19.338], [3.802, 6.571, 16.91], [4.694, 4.638, 10.033], [5.125, 1.194, 15.73], [3.302, 8.976, 13.183], [1.685, 7.596, 16.337], [8.551, 9.139, 13.5], [1.734, 10.123, 9.906], [2.236, 9.514, 17.377], [6.89, 7.859, 16.054], [6.838, 6.666, 13.786], [5.145, 10.315, 17.772], [4.16, 3.988, 17.595], [5.983, 8.362, 19.376], [1.324, 0.817, 15.941]]}, "structure_after_r2SCAN": {"cell_angstrom": [10.5, 10.5, 29.0], "elements": "Si O O O O O Si O O O O O Si Si O Si O O O Si O O O Si O Si Si Si O O Si Si O Si Si Si O O O Si Si O Si O O Si O O O O O Si O Si O O O O Si O Si O Si O O O O O O O O O O O O O O O Hf Hf O O O O O Hf Hf Hf Hf O O O O O O O Hf O Hf Hf O Hf O Hf Hf O O O O O Hf O O O O O O Hf O O O Hf O O Hf Hf O Hf O O Hf O Hf Hf O Hf O O O O O O Hf Hf O O La La O Rb La La La O Rb O O O O O O La", "tags": "110111110011111110000100100001110110001000001000001010101010001011100111111222121221212111212211212222212221112112122112121111122212212211122211111111111111111111", "positions_angstrom": [[9.973, 1.519, 11.609], [2.696, 6.547, 13.647], [5.498, 1.942, 7.614], [6.11, 8.722, 12.049], [8.516, 2.081, 11.955], [2.433, 6.065, 10.607], [1.916, 6.188, 9.147], [6.508, 4.961, 16.205], [8.62, 5.064, 6.515], [3.021, 6.167, 7.821], [3.456, 2.55, 11.888], [6.579, 6.404, 10.94], [6.821, 8.046, 10.801], [6.971, 2.507, 12.398], [4.752, 5.396, 12.526], [9.477, 8.908, 11.964], [7.017, 4.156, 12.243], [2.45, 4.68, 5.612], [6.457, 4.384, 7.844], [3.416, 8.642, 6.076], [3.221, 0.674, 7.254], [8.483, 5.702, 8.976], [1.993, 8.897, 6.872], [6.089, 3.212, 6.792], [4.139, 4.496, 14.889], [8.752, 9.887, 7.137], [2.376, 6.126, 6.306], [6.188, 8.374, 7.627], [5.011, 3.895, 5.789], [3.858, 1.619, 9.676], [3.535, 5.15, 13.562], [4.419, 1.426, 11.24], [9.232, 0.253, 5.837], [9.821, 5.284, 9.724], [4.906, 5.013, 16.261], [0.744, 7.982, 7.398], [3.233, 3.182, 7.607], [9.786, 8.64, 7.309], [1.073, 7.602, 8.925], [7.53, 5.58, 7.631], [8.826, 3.444, 6.416], [0.48, 1.343, 7.455], [0.002, 1.269, 5.895], [3.533, 9.895, 5.045], [0.643, 5.114, 8.83], [3.462, 3.5, 6.008], [7.404, 2.807, 5.944], [4.726, 8.61, 7.009], [8.807, 0.345, 8.456], [3.287, 2.171, 5.101], [0.287, 7.925, 11.918], [3.953, 1.818, 8.156], [10.059, -0.098, 11.545], [2.821, 0.724, 5.648], [0.788, 2.154, 12.305], [9.991, 2.781, 5.488], [5.934, 1.99, 11.172], [9.069, 2.975, 7.958], [6.403, 5.652, 12.426], [6.768, 6.92, 7.209], [9.789, 1.638, 8.515], [0.836, 6.633, 6.468], [2.233, 2.55, 12.972], [7.237, 9.408, 6.963], [3.909, -0.028, 11.526], [10.288, 1.925, 9.997], [2.203, 4.23, 13.114], [3.229, 7.18, 5.395], [1.272, 0.677, 5.134], [9.989, 5.195, 11.252], [6.422, 1.908, 13.724], [6.22, 8.428, 9.254], [10.378, 6.024, 14.217], [7.078, 2.274, 16.523], [6.343, 2.261, 19.212], [10.872, 5.203, 23.59], [2.815, 5.208, 23.629], [8.383, 3.46, 21.821], [3.242, 10.292, 18.55], [1.667, -0.047, 23.21], [7.371, 10.23, 15.653], [10.909, 3.452, 21.633], [2.816, 8.702, 23.629], [9.602, 1.804, 20.071], [5.616, 5.214, 23.571], [9.973, 0.055, 19.139], [4.247, 8.707, 22.095], [3.539, 3.171, 19.011], [6.843, 3.683, 17.99], [7.903, 0.149, 18.722], [5.618, 1.714, 23.573], [4.248, 9.12, 19.923], [10.909, 6.954, 21.633], [5.658, 6.959, 21.613], [10.782, 6.413, 17.233], [4.058, 1.412, 19.909], [9.5, 5.21, 22.117], [8.827, 4.013, 17.742], [9.499, 1.71, 22.117], [1.667, 6.955, 23.212], [8.385, 6.962, 21.822], [6.908, -0.038, 23.205], [5.616, 8.712, 23.569], [0.822, 6.146, 12.651], [1.668, 3.454, 23.212], [3.129, -0.046, 21.811], [5.656, 3.458, 21.616], [10.249, 1.698, 17.733], [8.439, 8.388, 10.763], [4.018, 4.898, 19.93], [6.909, 3.461, 23.204], [8.604, 7.263, 18.008], [6.644, 5.455, 19.078], [8.056, 5.212, 23.634], [1.314, 10.011, 18.788], [3.131, 3.458, 21.814], [10.872, 8.71, 23.589], [10.239, 3.394, 19.085], [9.963, 1.439, 14.935], [2.818, 1.704, 23.629], [5.111, 9.472, 14.479], [6.909, 6.962, 23.202], [1.649, 3.598, 18.814], [1.751, 9.154, 14.496], [7.756, 6.868, 19.738], [6.929, 8.672, 14.186], [3.183, 1.525, 17.439], [4.248, 1.707, 22.097], [8.059, 1.714, 23.639], [8.381, -0.036, 21.823], [6.071, 0.305, 19.56], [8.056, 8.713, 23.635], [4.247, 5.209, 22.097], [8.742, 1.167, 16.351], [3.128, 6.957, 21.81], [9.499, 8.713, 22.116], [9.601, 8.56, 19.958], [9.519, 9.791, 17.111], [2.164, 7.248, 18.821], [5.656, -0.04, 21.616], [10.876, 1.704, 23.586], [10.907, -0.05, 21.63], [10.792, 7.025, 19.17], [7.584, 9.007, 17.407], [9.666, 5.41, 19.906], [2.688, 1.708, 14.223], [8.776, 5.878, 16.047], [4.439, 6.942, 19.047], [4.2, 6.39, 16.654], [4.656, 4.522, 10.012], [5.23, 1.084, 15.724], [3.464, 8.921, 13.166], [2.047, 7.414, 16.206], [8.728, 8.999, 13.351], [1.809, 10.085, 9.908], [3.022, 9.325, 16.833], [7.24, 7.701, 15.883], [6.956, 6.57, 13.585], [5.444, 10.243, 17.758], [4.672, 3.839, 17.401], [6.675, 8.412, 19.237], [1.39, 0.553, 15.9]]}, "run_times": ["melt and quench of 2 cells with the learned potential PET-MAD, 64 runs (162 atoms): 1,971 to 5,144 s each on 4 vCPUs (AMD EPYC, Intel Xeon).", "r²SCAN relaxation, 126 runs (162 atoms): 99 to 1,410 s each on 16 vCPUs (AMD EPYC, Intel Xeon).", "HSE06 single point, 4 runs (162 atoms): 381 to 1,614 s each on 16 vCPUs (AMD EPYC, Intel Xeon)."]}